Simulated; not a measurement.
{"formula": "Hf6FeTe2", "space_group": "P-62m", "property": "magnetic moments under pressure", "method": {"name": "r²SCAN, from cells of slightly less and more volume with the shape and atoms relaxed, at 0 K", "program": "dft", "known_error": "In our tests of r²SCAN on three strongly magnetic metals, the net moment's fall with pressure was within 12% of the measured one in two of them, but three times too small in YFe₂, and in 29 crystals whose d ln m/d ln V was 1 or more, another meta-GGA found no magnetic order in half, and typically differed by a factor of two in the rest."}, "notes": ["The values leave out spin–orbit coupling.", "The remaining notes are on the crystal's structure and ground state.", "r²SCAN can give a metal moments that are too large, or that the real one lacks, and can choose the wrong order."], "caution": "The crystal's structure or ground state is in some doubt; see the notes after the results.", "structure": {"cell": {"a": 7.737, "c": 3.539}, "sites": [["Hf", "3f", 0.3993, 0, 0], ["Hf", "3g", 0.7589, 0, 0.5], ["Fe", "1a", 0, 0, 0], ["Te", "2d", "1/3", "2/3", 0.5]], "relaxed_in": "r²SCAN", "starting_structure": "a calculated one from the Alexandria database"}, "values": {"log_moment_slope_with_log_volume": 4.71, "hydrostatic_bulk_modulus_GPa": 128}, "ground_state": {"method": "r²SCAN", "program": "dft", "energy_above_hull_meV_per_atom": 28, "magnetic_order": "ferromagnetic", "kind_of_order_is_decided_in_this_method": false}, "notes_on_the_results": {"notes": ["With 2% less and more volume (steps of 0.02 in ln V), and the shape and atoms relaxed, in the same magnetic order, the pressure changes by +2.68 and −2.45 GPa, which is a bulk modulus of 128 GPa. Each 1% of volume changes a by 0.31% and c by 0.38%.", "The integral of the spin density's size, which is 0.22 μB per atom, changes by −9.25% when squeezed and by +9.60% when stretched, so d ln m/d ln V is 4.71. The net moment changes by −0.041 and +0.040 μB per formula unit.", "The remaining notes are on the crystal's structure and ground state.", "The magnetic order is undecided, since the lowest states are too close to rank with confidence."]}, "run_times": {"this_property": ["r²SCAN relaxation in a fixed cell, 7 runs (9 atoms, 686 k-points, spin-polarised): from 74 s (2 steps) to 2.4 min (4 steps) on 16 vCPUs (Intel Xeon), summing to 11 min."]}}